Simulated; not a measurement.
{"formula": "RbSc3F10", "space_group": "Pmma", "property": "spin–orbit splittings at the band edges", "method": {"name": "r²SCAN with spin–orbit coupling", "program": "dft", "known_error": "In our tests on 11 semiconductors with no atom heavier than tellurium, r²SCAN's split-off energies were typically 5% under the measured ones (in Carrier and Wei, arXiv:cond-mat/0403409), while its gaps are usually too narrow, and its spin splittings have had only one test against measurement (Sakano et al., arXiv:1205.3005)."}, "notes": ["The bands, and so the gap, were made self-consistent with spin–orbit coupling, with no atom moved.", "The crystal has an inversion, which with time reversal keeps every level twofold, so no band's spins are split.", "Coordinates of k are in the reciprocal axes of the conventional cell.", "The remaining notes are on the crystal's structure and ground state.", "The gap of a halide in r²SCAN is typically 25 to 35% too narrow, by our tests."], "structure": {"cell": {"a": 7.921, "b": 7.587, "c": 6.605}, "sites": [["Rb", "2e", 0.25, 0, 0.0145], ["Sc", "2b", 0, 0.5, 0], ["Sc", "4h", 0, 0.2299, 0.5], ["F", "2d", 0, 0.5, 0.5], ["F", "2f", 0.25, 0.5, 0.0745], ["F", "4i", 0.0215, 0, 0.677], ["F", "4k", 0.25, 0.2193, 0.4381], ["F", "8l", 0.0467, 0.3044, 0.8024]], "relaxed_in": "r²SCAN", "starting_structure": "a calculated one from the Materials Cloud three-dimensional crystals database, as copied in the data set Massive Atomic Diversity"}, "values": {"r²SCAN_gap_without_the_coupling_eV": 6.39, "r²SCAN_gap_with_the_coupling_eV": 6.39, "valence_top_at": "Γ", "conduction_bottom_at": "zone-boundary point k = (0, 0, 0.5)", "valence_spin_splitting_meV": 0, "valence_spin_splitting_coefficient_α_eV_Å": 0, "conduction_spin_splitting_meV": 0, "conduction_spin_splitting_coefficient_α_eV_Å": 0}, "ground_state": {"method": "r²SCAN", "program": "dft", "energy_above_hull_meV_per_atom": 2, "magnetic_order": "none"}, "notes_on_the_results": {"notes": ["Without the coupling, neither edge is a threefold level that lies clear of the other bands, so no split-off energy is given."]}, "run_times": {"this_property": ["r²SCAN+SOC single point with band energies (28 atoms, 36 k-points, with a search for the band edges over many further k-points): 28 s on 16 vCPUs (AMD EPYC)."]}}